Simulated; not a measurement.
{"formula": "FeGeO", "space_group": "Amm2", "property": "electric field gradients and quadrupole couplings", "method": {"name": "r²SCAN", "program": "dft", "known_error": "In our tests on 74 crystals, none a known magnet or with a U, 83 quadrupole couplings lay typically 10% from the measured ones, but small ones can be far off, and in four salts with nearly degenerate d orbitals Fe's Mössbauer splittings were mostly 1.6 to 3 times too large."}, "notes": ["The gradients are for atoms at rest. Vzz is the tensor's principal value of largest size. A coupling is the size of eQVzz/h, for the isotope's tabulated quadrupole moment Q (Stone, IAEA, INDC(NDS)-0833, 2021). A site's number counts its element's sites in the structure's order.", "The gradients are those of the magnetic state, whose order, uneven filling of the orbitals or slight distortion can give a site a gradient or an asymmetry that the structure's symmetry forbids. Where it makes a site's atoms differ, the largest is given. An NQR line leaves out the hyperfine field of that order, which would split it.", "The remaining notes are on the crystal's structure and ground state.", "Without a U, r²SCAN can turn an insulating oxide or halide with moments into a metal.", "r²SCAN can give a metal moments that are too large, or that the real one lacks, and can choose the wrong order."], "caution": "Some of these results are doubtful; see the notes after them.", "structure": {"cell": {"a": 10.194, "b": 2.859, "c": 5.404}, "sites": [["Fe", "4c", 0.1963, 0, 0], ["Ge", "2a", 0, 0, 0.3315], ["Ge", "2b", 0.5, 0, 0.7006], ["O", "4c", 0.2894, 0, 0.6921]], "relaxed_in": "r²SCAN", "starting_structure": "a calculated one from the Alexandria database"}, "values": {"sites": {"Fe": {"Vzz_1e21_V_per_m2": 6.58, "asymmetry": 0.48}, "Ge1": {"Vzz_1e21_V_per_m2": -16.3, "asymmetry": 0.13, "isotope": "73Ge", "quadrupole_coupling_size_MHz": 77.2, "highest_NQR_line_MHz": 12.9}, "Ge2": {"Vzz_1e21_V_per_m2": 10.2, "asymmetry": 0.36, "isotope": "73Ge", "quadrupole_coupling_size_MHz": 48.5, "highest_NQR_line_MHz": 8.0}, "O": {"Vzz_1e21_V_per_m2": 3.02, "asymmetry": 0.3, "Vzz_axis": "at 56° to its shortest bond (to Fe)", "isotope": "17O", "quadrupole_coupling_size_MHz": 1.87, "highest_NQR_line_MHz": 0.552}}}, "ground_state": {"method": "r²SCAN", "program": "dft", "energy_above_hull_meV_per_atom": 300, "magnetic_order": "antiferromagnetic"}, "notes_on_the_results": {"notes": ["By Löwdin's projections, O's p orbital along the axis of Vzz holds 1.62 electrons, and the two across it 1.73 each on average. These counts move charge from anions to cations, so they compare only between sites with like neighbours, and to about 0.03 electron. In our tests an imbalance of under 0.2 electron followed the gradient poorly.", "At Fe, Ge1 and Ge2, a coarser mesh of k-points may change the gradient by up to a quarter, or by 0.04 × 10²¹ V/m² where it is small.", "The remaining notes are on the crystal's structure and ground state.", "Against the structure on which the magnetic orders were first compared, the lowest one's relaxation strains the crystal by up to 3.9% and shifts atoms by up to 0.09 Å."]}, "run_times": {"this_property": ["r²SCAN single point with electric field gradients, 2 runs (12 atoms, spin-polarised): 44 s (560 k-points) and 94 s (1,152 k-points) on 16 vCPUs (AMD EPYC).", "r²SCAN single point (12 atoms, 768 k-points, spin-polarised): 84 s on 16 vCPUs (AMD EPYC).", "Together these used 59 vCPU-minutes."]}}